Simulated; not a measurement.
{"formula": "TaTe2", "space_group": "Pnma", "property": "relaxed structure and formation energy", "method": {"name": "r²SCAN+rVV10", "program": "dft", "known_error": "On layered crystals in our tests, it missed measured formation enthalpies by 0.08 eV per atom and volumes by 1.9% on average. Its competing phases and elements may have used any of our builds. Put on one zero, their energies agreed within 0.13 meV per atom in nine of ten, but about one magnetic run in fifty ended in another state."}, "notes": ["A learned potential took the relaxation's first steps, and DFT finished it. No distortion of lower symmetry was looked for, except any that an order of spins or orbitals brings, so the crystal may be unstable against one.", "The values with spin–orbit coupling rest on a further run, with no atom moved. All the others leave it out.", "The hull is built from a list of measured and predicted phases of these elements, in the same method. Most of those were relaxed by a learned potential and then loosely by DFT, which in a few left the potential's cell as it was.", "In our tests the cohesive energies of 22 transition metals missed by 0.4 eV per atom on average, and a compound carries its elements' errors in proportion.", "The states at the Fermi level are averaged over about 0.1 eV.", "A label such as Te1 counts that element's sites, in the structure's order.", "The formation energy is relative to bcc Ta and trigonal Te."], "structure": {"cell": {"a": 6.677, "b": 3.559, "c": 13.511}, "sites": [["Ta", "4c", 0.1854, 0.25, 0.0044], ["Te", "4c", 0.0708, 0.25, 0.3948], ["Te", "4c", 0.4213, 0.25, 0.6534]], "relaxed_in": "r²SCAN+rVV10", "before_relaxation": {"source": "a calculated one from the Open Quantum Materials Database", "space_group": "Pmn2_1", "cell": {"a": 3.547, "b": 6.721, "c": 13.77}, "sites": [["Ta", "2a", 0, 0.0379, 0], ["Ta", "2a", 0, 0.5922, 0.4921], ["Te", "2a", 0, 0.2081, 0.3907], ["Te", "2a", 0, 0.3019, 0.8436], ["Te", "2a", 0, 0.6547, 0.1003], ["Te", "2a", 0, 0.8551, 0.6485]]}}, "values": {"formation_energy_eV_per_atom": -0.406, "energy_above_hull_meV_per_atom": 22, "cohesive_energy_eV_per_atom": 4.86, "band_gap_eV": 0.0, "states_at_fermi_level_per_eV_per_atom": 0.45, "unenhanced_sommerfeld_coefficient_mJ_per_K2_per_mol_of_atoms": 1.06, "density_g_per_cm3": 9.02, "volume_Å3_per_atom": 26.76, "magnetic_order": "none", "formation_energy_with_spin_orbit_eV_per_atom": -0.408, "band_gap_with_spin_orbit_eV": 0.0, "states_at_fermi_level_with_spin_orbit_per_eV_per_atom": 0.46, "dimensions_of_bonding": 2, "is_polar": false, "nearest_neighbours_Å": {"Ta–Te": 2.77}, "neighbours": {"Ta": "6 Te at 2.77 to 2.91 Å and 4 Ta (2 at 3.05 and 2 at 3.56 Å) [TaTe₆ octahedron, angles 75 to 113°]", "Te1": "3 Ta (2 at 2.83 and 1 at 2.91 Å)", "Te2": "3 Ta (1 at 2.77 and 2 at 2.78 Å)"}, "lowest_mixture_of_other_formulas": [{"formula": "Ta2Te3", "space_group": "C2/m", "share_of_atoms": 0.556, "formation_energy_eV_per_atom": -0.417, "structure_is_from": "the Materials Project"}, {"formula": "TaTe3", "space_group": "P2_1/m", "share_of_atoms": 0.444, "formation_energy_eV_per_atom": -0.345, "structure_is_by_analogy": true}], "energy_above_that_mixture_meV_per_atom": -21}, "measured": ["Measured on TaTe2 (C2/m): band gap 0 eV (metallic, no gap).", "Measured on TaTe2 (phase not stated): density 9.4 g/cm³ (monoclinic).", "Measured on TaTe2 (monoclinic, C2/m): density 9.4 g/cm³ (298 K).", "Measured on TaTe2 (C2/m): volume 26.32 Å³/atom (diffraction)."], "notes_on_the_results": {"notes": ["The crystal's relaxation began in space group Pmn2_1 with 12 atoms in the primitive cell, and ended within 0.03 Å of the higher symmetry of space group Pnma.", "Through its 6 Te, Ta shares edges with 6 Ta.", "The strongest bonds, judged by their lengths, form layers, and the shortest contact between those is Te–Te at 3.72 Å.", "The crystal lies 22 meV per atom above another structure of this formula, one from the Materials Project in space group C2/m. That structure has a formation energy of −0.428 eV per atom and 26.8 Å³ per atom, and is listed with 27 atoms in its primitive cell. On its own mesh of k-points, that structure's gap is zero in r²SCAN+rVV10.", "No lower state came from starting with parallel or opposed spins."]}, "run_times": {"relaxation_and_ground_state": ["The learned potential PET-MAD, first guess at the structure, which DFT may not use (12 atoms): 14 s on 4 vCPUs (AMD EPYC).", "r²SCAN+rVV10 single point, 2 runs (12 atoms): 15 s (96 k-points, light settings) and 27 s (30 k-points, spin-polarised) on 4 vCPUs (AMD EPYC).", "r²SCAN+rVV10 single point, 8 runs (spin-polarised, light settings): from 12 s (12 atoms, 96 k-points) to 27 s (24 atoms, 48 k-points) on 16 vCPUs (AMD EPYC), summing to 2.3 min.", "r²SCAN+rVV10 relaxation, 3 runs (12 atoms): from 10 s (112 k-points, 2 steps) to 27 s (288 k-points, 5 steps) on 16 vCPUs (AMD EPYC), summing to 64 s.", "r²SCAN+rVV10 single point with band energies (12 atoms, 144 k-points, bands at 130 k-points): 27 s on 16 vCPUs (AMD EPYC).", "r²SCAN+rVV10 single point with density of states (12 atoms, 64 k-points, 512-point k-mesh for the density of states): 17 s on 16 vCPUs (AMD EPYC).", "r²SCAN+rVV10+SOC single point with density of states (12 atoms, 64 k-points, 512-point k-mesh for the density of states): 64 s on 16 vCPUs (AMD EPYC).", "Together these used 86 vCPU-minutes."]}}